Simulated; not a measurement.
{"formula": "CuGaS2", "space_group": "Pmn2_1", "property": "Seebeck coefficient against doping and temperature", "of": {"carriers": "electrons"}, "method": {"name": "Boltzmann equation at a constant relaxation time, on HSE06's bands with spin–orbit coupling, as our own script fitted them to its levels and r²SCAN's", "program": "The DFT code and BoltzTraP2 26.3.1", "known_error": "In our tests on five undoped semimetals at 300 K, it had the wrong sign in two, and missed the measured coefficients by 8 to 79 μV/K, while it gave another, Fe₂VAl, a false gap of about 1 eV. In later tests with the DFT code on ScAs and WSi₂, whose bands overlap by over 1 eV, it had the right signs, and missed their small coefficients by up to 7 μV/K. In our tests on 16 doped crystals with gaps under 1 eV in r²SCAN, it missed 66 measured coefficients by 20 μV/K in the median, and nine in ten by under 70."}, "notes": ["BoltzTraP2 interpolated the bands from 209 k-points that symmetry leaves distinct, and misses further points near the edges by about 1 meV.", "Each mass is that of one parabolic band with as many electrons and the same conductivity or Seebeck coefficient. Those are of the electrons alone, and count the undoped crystal's own among them.", "The values without an axis are for grains of all orientations side by side.", "While one sign of carrier conducts, the coefficient depends on how the relaxation time changes with energy, and not on its length. The second set of values has scattering in proportion to the density of states, which in doped crystals missed measurements by more, nearly always falling short, and sometimes had the wrong sign.", "Doping only moves the Fermi level in the static crystal's bands, which is crude at 10²¹ per cm³. Phonon drag and polarons are left out, and whether the crystal can be so doped or so heated isn't calculated.", "The remaining notes are on the crystal's structure and ground state.", "r²SCAN puts Cu's and Ag's filled d levels too high, so such a compound's gap is typically 0.6 to 1.1 eV too narrow, and can close."], "caution": "Some of these results are doubtful; see the notes after them.", "values": {"net_doping_per_cm3": [1e+18, 1e+19, 1e+20, 1e+21], "seebeck_coefficient_microvolt_per_K": {"300 K": [-276, -109, -32, null], "600 K": [-369, -185, -67, null], "900 K": [-372, -243, -110, null]}, "seebeck_coefficient_with_scattering_by_density_of_states_microvolt_per_K": {"300 K": [-222, -68, -5, null], "600 K": [-308, -127, -11, null], "900 K": [-346, -172, -26, null]}, "seebeck_coefficient_by_axis_microvolt_per_K": {"a": {"300 K": [-277, -110, -36, null], "600 K": [-372, -189, -78, null], "900 K": [-340, -254, -134, null]}, "b": {"300 K": [-275, -109, -28, null], "600 K": [-367, -182, -56, null], "900 K": [-410, -234, -86, null]}, "c": {"300 K": [-275, -109, -30, null], "600 K": [-367, -183, -60, null], "900 K": [-383, -236, -93, null]}}, "conductivity_over_relaxation_time_1e18_per_ohm_m_s": {"300 K": [0.15, 1.4, 9.2, null], "600 K": [0.13, 1.2, 8.9, null], "900 K": [0.14, 1.1, 8.3, null]}, "conductivity_over_relaxation_time_by_axis_1e18_per_ohm_m_s": {"a": {"300 K": [0.17, 1.6, 12, null], "600 K": [0.15, 1.5, 11, null], "900 K": [0.17, 1.3, 11, null]}, "b": {"300 K": [0.12, 1.1, 7.1, null], "600 K": [0.11, 1.0, 6.7, null], "900 K": [0.1, 0.87, 6.0, null]}, "c": {"300 K": [0.15, 1.4, 9.0, null], "600 K": [0.13, 1.3, 8.6, null], "900 K": [0.14, 1.1, 7.8, null]}}, "undoped_seebeck_coefficient_microvolt_per_K": {"600 K": -308, "900 K": -199}, "undoped_seebeck_coefficient_with_scattering_by_density_of_states_microvolt_per_K": {"600 K": -606, "900 K": -406}, "undoped_seebeck_coefficient_by_axis_microvolt_per_K": {"a": {"600 K": -79, "900 K": -35}, "b": {"600 K": -654, "900 K": -472}, "c": {"600 K": -426, "900 K": -281}}, "undoped_conductivity_over_relaxation_time_1e18_per_ohm_m_s": {"600 K": 0.0035, "900 K": 0.063}, "undoped_conductivity_over_relaxation_time_by_axis_1e18_per_ohm_m_s": {"a": {"600 K": 0.005, "900 K": 0.092}, "b": {"600 K": 0.0022, "900 K": 0.038}, "c": {"600 K": 0.0033, "900 K": 0.057}}, "undoped_carriers_of_each_sign_per_cm3": {"600 K": 2e+16, "900 K": 4e+17}, "fermi_level_above_the_conduction_band_bottom_eV": {"300 K": [-0.01, 0.08, 0.33, null], "600 K": [-0.09, 0.05, 0.32, null], "900 K": [-0.18, 0.0, 0.28, null]}, "conductivity_mass_in_electron_masses": {"300 K": [0.19, 0.21, 0.31, null], "600 K": [0.22, 0.23, 0.32, null], "900 K": [0.25, 0.26, 0.34, null]}, "seebeck_mass_in_electron_masses": {"300 K": [0.18, 0.19, 0.23, null], "600 K": [0.19, 0.2, 0.25, null], "900 K": [0.21, 0.21, 0.29, null]}, "highest_power_factor_over_relaxation_time_1e10_W_per_m_K2_s": {"300 K": 1.7, "600 K": 7.4, "900 K": 20}, "doping_at_that_power_factor_per_cm3": {"300 K": 7e+18, "600 K": 3e+20, "900 K": 4e+20}, "seebeck_coefficient_at_that_power_factor_microvolt_per_K": {"300 K": -135, "600 K": -63, "900 K": -97}, "with_a_coefficient_of_at_least_100_microvolt_per_K": {"highest_power_factor_over_relaxation_time_1e10_W_per_m_K2_s": {"600 K": 4.5, "900 K": 11}, "doping_at_that_power_factor_per_cm3": {"600 K": 2e+19, "900 K": 2e+20}, "seebeck_coefficient_at_that_power_factor_microvolt_per_K": {"600 K": -134, "900 K": -100}}, "gap_of_these_bands_eV": 0.73}, "structure": {"cell": {"a": 3.779, "b": 7.498, "c": 5.306}, "sites": [["Cu", "2a", 0, 0.1221, 0], ["Ga", "2a", 0, 0.6395, 0.0328], ["S", "2a", 0, 0.3724, 0.2639], ["S", "2a", 0, 0.8817, 0.2641]], "relaxed_in": "r²SCAN", "starting_structure": "a calculated one from the Alexandria database"}, "ground_state": {"method": "r²SCAN", "program": "dft", "energy_above_hull_meV_per_atom": 82, "magnetic_order": "none"}, "notes_on_the_results": {"notes": ["The bands are r²SCAN's, corrected by a fit to HSE06's own levels at 50 k-points. Near the edges the fit misses a point that is left out of it by about 2 meV, on average.", "The bands have a gap of 0.73 eV, against next to no gap or overlap in r²SCAN with spin–orbit coupling.", "Within 0.3 eV of their bottom, the conduction bands have minima at Γ (one valley).", "If the real crystal has a gap, even HSE06 may leave it too narrow or closed, since the structure was relaxed without one, which can move the bonds that set it.", "The undoped crystal's own electrons and holes change the coefficient by 10 μV/K or more up to 10¹⁸ per cm³ at 900 K, and the second set's often at heavier doping and lower temperature too. Those values hang on the gap, and on giving electrons and holes the same relaxation time.", "The undoped values hang on the gap, and the coefficient above all on the assumption that electrons and holes have the same relaxation time. At 600 K they hold only for a perfect crystal, since a real one's defects can outnumber so few carriers. At 300 K the gap is too wide for the sums to give them.", "A null Seebeck coefficient at one doping is where the Fermi level would lie over 0.5 eV beyond the gap, which wasn't calculated.", "The highest power factor is sought among the dopings of 10¹⁷ to 10²¹ per cm³ that give the coefficient the carriers' own sign, and leave the Fermi level within 0.5 eV of the gap. At 600 and 900 K it is still rising at one of those limits. At 600 and 900 K its coefficient is under 100 μV/K in size, so the carriers' own conduction of heat would leave a poor thermoelectric.", "The remaining notes are on the crystal's structure and ground state.", "The crystal lies 82 meV per atom above another structure of this formula, a measured one (COD 9009886) in space group I-42d."]}, "run_times": {"this_property": ["r²SCAN+SOC single point with band energies, 7 runs (8 atoms, 320 k-points): from 10 s (bands at 25 k-points) to 40 s (bands at 71 k-points) on 16 vCPUs, summing to 3.1 min.", "Gaussian-process model of a hybrid's correction to the bands, 3 runs: 1 s each on 4 vCPUs (AMD EPYC), summing to 3 s.", "HSE06+SOC single point with band energies, 2 runs (8 atoms, 32 k-points, light settings): 51 s (bands at 16 k-points) and 4.5 min (bands at 20 k-points) on 16 vCPUs.", "BoltzTraP2, band interpolation and Boltzmann transport (8 atoms, 12 bands, 209 irreducible k-points): 13 s on 4 vCPUs (AMD EPYC).", "BoltzTraP2, band interpolation and search for valleys (8 atoms, 12 bands, 209 irreducible k-points): 8 s on 4 vCPUs (AMD EPYC).", "Together these used 2.3 vCPU-hours."]}}